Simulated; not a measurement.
{"step": "Cu(P(CH3)3)* → Cu* + P(CH3)3*", "covered_by": "Al*, 16 in the cell, or 10.9 a nm²", "face": "θ-CuAl₂(001)", "about": "Part of a network of reactions for the thermal atomic layer deposition of CuAl2 on itself. The slab was cut from the crystal at rev-vdW-DF2's lattice (a = 6.044, c = 4.870 Å), and is 7.1 Å thick, with its lowest 55% of atoms held and Al outermost. In rev-vdW-DF2 it had the lowest surface energy of 29 endings of 9 low-index faces that aren't polar, each in its smallest cell, at chemical potentials midway between those of the film's equilibria with its two neighbouring solids. In rev-vdW-DF2's tests of this slab with Cl, CO and an adatom, a finer k-mesh than the energies' moved an energy of adsorption by up to 0.07 eV (5.8%), a wider cell (where the site was the same) by 0.02 eV (1.8%), and more held layers by 0.10 eV (8.0%), where the percentages are of those energies' mean size. The film is taken to be this form of the crystal, though it may grow in another, or be amorphous.", "method": "Plane-wave PAW DFT in our DFT code. rev-vdW-DF2 made the structures and vibrations, from starts that learned potentials proposed, and r²SCAN+rVV10, optB88-vdW and RPBE are single points on those structures. optB88-vdW is close kin to rev-vdW-DF2, so their agreement shows little. RPBE has no dispersion, so it binds large fragments too weakly, to the slab and to each other. A star marks what is adsorbed. Energies are electronic, with no zero-point energy unless they say so. PET-MAD ran with D3 dispersion. The slab is Al64Cu24, with its lowest 48 atoms held, in a cell of 1.46 nm² by 27.5 Å, with a dipole correction. Its k-mesh is 3×3 for structures and 3×3 for energies, which are extrapolated from a Gaussian smearing of 0.2 eV. Each energy had a search for lower electronic states. rev-vdW-DF2's also tested for a magnet, and the other methods have spin only where it found one. In a bond or a structure the slab's atoms are marked (s) and the layer's (l), and z is from the slab's highest atom under the layer alone. Atoms count as bonded within 1.22 times the sum of their covalent radii plus 0.1 Å, and hollows of different stacking aren't told apart. Wavenumbers are with the slab held still, so by the reduced mass the stretch of a bond to one of its atoms is too low, by up to about half where that atom is much the lighter. The layer is held still too, so the stretch of a heavy atom's bond to one of its light atoms can be several times too low. The layer serves as the surface. Its atoms stay near their places in the lowest arrangement found in which all touch the slab, and none of the slab's moves by over about 1.8 Å. Each energy is taken against that layer alone. Whatever the equation names is added to the whole layer. Whether such a layer would form, or last at a process's temperature, isn't tested here. Each reactant and product is at its lowest found, in a cell of its own with the whole layer.", "the_layer_alone_in_rev-vdW-DF2": {"copies_by_their_bonds": {"Al to 4 Al and 1 Cu": 8, "Al to 2 Al": 4, "Al to 1 Al": 2, "Al to 3 Al": 2}, "contacts_of_bonding_length_between_copies": {"Al–Al": 25}}, "search": "The learned potential PET-MAD began 18 scans and 40 guesses with the bonds half made, and refined the lowest. DFT tried 3 of its lowest paths, and a lower one may exist. Moves between sites are taken to be faster than the step.", "known_errors": ["Against 15 barriers of small molecules on Ru, Rh, Ir and NiAl, derived from measurements (three are those of functionals that match molecular beams, one of them RPBE), the mean absolute error was 0.41 eV (46% of the mean size) in rev-vdW-DF2, 0.50 (55%) in r²SCAN+rVV10, 0.35 (39%) in optB88-vdW and 0.16 (18%) in RPBE. On average rev-vdW-DF2 put the 7 from the gas 0.56 eV (77%) too low, the 5 splittings on the surface 0.29 eV (31%) too low and the 3 recombinations 0.28 eV (22%) too high. In rev-vdW-DF2, 29 differences between them of over 0.2 eV (0.87 on average) were 58% off, and 86% had the right sign. So rev-vdW-DF2 missed our pass mark (0.2 eV and 25%, with differences under 50% off and 85% right in sign). RPBE met it. Trends between faces are barely tested. No measured case had a halogen, a precursor or a large ligand, or was on Mo or a silicide.", "In all 26 whole reactions that were checked against tabulated enthalpies (of metal halides, carbonyls and RuO₄), all four methods put the way from the gaseous precursor to the film too far uphill, by a mean 1.6 to 1.9 eV a molecule (47% to 57% of the mean size). Their spread doesn't show this error, and how it's shared among the steps is unknown.", "That check is of clean faces. Among spectators only two values were checked, water's binding among O on Ru and CO's barrier to burning among O on Rh (with 0.44 of a layer, against the measured 0.5), and the mean absolute error was 0.18 eV (20% of the mean size) in rev-vdW-DF2, 0.33 (37%) in r²SCAN+rVV10, 0.18 (21%) in optB88-vdW and 0.27 (30%) in RPBE. These are too few for a pass.", "A lower arrangement may exist. A fragment that is no step's reactant has seldom had such a start.", "Of 161 random states and tops on covered faces, a search twice as long from another seed found one lower by over 0.1 eV for 29 (18%), by 1.12 eV at most, and only a higher one for 25. It found one for 1 of the 2 that had none.", "In 14 random cases with no spin in the narrower cells, VASP's r²SCAN+rVV10 gave the saddles' heights over their two ends within 0.008 eV of this program's on average (1.0% of their mean size), and 0.04 eV at worst."], "outcome": "The top is a saddle that was converged on DFT's forces, with a negative curvature along its mode. DFT relaxations from its two sides gave the structures before and after it. Those could stop at 0.05 eV/Å, so either may be a shelf and no true minimum.", "top_above_the_reactants_eV": {"covered": {"rev-vdW-DF2": 0.71, "r²SCAN+rVV10": 0.77, "optB88-vdW": 0.7, "RPBE": 0.7, "range": "0.07 eV, 10% of their mean size (0.07 eV without RPBE)"}, "clean": {"rev-vdW-DF2": 0.77, "r²SCAN+rVV10": 0.94, "optB88-vdW": 0.74, "RPBE": 0.92}}, "top_above_the_products_eV": {"covered": {"rev-vdW-DF2": 0.64, "r²SCAN+rVV10": 0.8, "optB88-vdW": 0.58, "RPBE": 0.87, "range": "0.29 eV, 40% of their mean size (0.22 eV without RPBE)"}, "clean": {"rev-vdW-DF2": 0.26, "r²SCAN+rVV10": 0.45, "optB88-vdW": 0.29, "RPBE": 0.22}}, "reaction_energy_eV": {"covered": {"rev-vdW-DF2": 0.07, "r²SCAN+rVV10": -0.02, "optB88-vdW": 0.12, "RPBE": -0.17, "range": "0.29 eV, of values near zero (0.14 eV without RPBE)", "signs": "differ, but only by RPBE's"}, "clean": {"rev-vdW-DF2": 0.51, "r²SCAN+rVV10": 0.49, "optB88-vdW": 0.45, "RPBE": 0.7}}, "rise_of_the_top_from_the_clean_face_eV": {"rev-vdW-DF2": -0.46, "r²SCAN+rVV10": -0.66, "optB88-vdW": -0.45, "RPBE": -0.34, "range": "0.32 eV, 67% of their mean size (0.21 eV without RPBE)", "signs": "agree"}, "rates": {"about": "By transition-state theory, at kT/h over the highest in free energy of the top and the two sides, with no tunnelling, diffusion or count of equivalent paths. Where two fragments meet, a constant is per site, and is to be multiplied by both coverages. The adsorbate's atoms vibrate harmonically on a rigid slab, with imaginary modes and those under 50 cm⁻¹ raised to that, which understates the entropy of what is loosely bound. They leave out the layer's own vibrations and the entropy of its arrangements.", "°C": [200, 300, 400], "forward": {"rev-vdW-DF2_zero_point_change_to_the_top_eV": -0.03, "rev-vdW-DF2_prefactor_over_the_top_at_300_°C_per_s": "7.7e+12", "log10_rate_constant_per_s": {"rev-vdW-DF2": [5.6, 6.9, 7.8], "r²SCAN+rVV10": [4.9, 6.3, 7.3], "optB88-vdW": [5.7, 7.0, 7.9], "RPBE": [5.7, 7.0, 7.9], "range": [0.8, 0.7, 0.6], "range_without_RPBE": [0.8, 0.7, 0.6]}}, "backward": {"rev-vdW-DF2_zero_point_change_to_the_top_eV": -0.02, "rev-vdW-DF2_prefactor_over_the_top_at_300_°C_per_s": "2.9e+12", "log10_rate_constant_per_s": {"rev-vdW-DF2": [5.9, 7.1, 7.9], "r²SCAN+rVV10": [4.2, 5.6, 6.7], "optB88-vdW": [6.5, 7.6, 8.3], "RPBE": [3.5, 5.0, 6.2], "range": [3.0, 2.6, 2.1], "range_without_RPBE": [2.3, 2.0, 1.6]}}}, "in_rev-vdW-DF2": {"apart": {"Cu(P(CH3)3)*": "Cu to 5 Al", "Cu*": "Cu to 8 Al", "P(CH3)3*": "P to 1 Al"}, "along_the_path": {"before": {"eV_against_the_top_on_the_structures_mesh": -0.7, "parting_Cu1–P6_Å": 2.27, "bonded": "Cu to 5 Al"}, "top": {"eV_against_the_top_on_the_structures_mesh": 0.0, "parting_Cu1–P6_Å": 2.78, "bonded": "Cu to 5 Al; P to 1 Al"}, "after": {"eV_against_the_top_on_the_structures_mesh": -0.16, "parting_Cu1–P6_Å": 3.45, "bonded": "Cu to 5 Al; P to 1 Al"}}, "at_the_top": {"bonds_to_the_slab_Å": {"Cu1–Al(l)": [2.43, 2.47], "Cu1–Al(s)": [2.46, 2.47, 2.5], "P6–Al(l)": [2.71]}, "own_bonds_Å": {"Cu1–P6": 2.78, "C2–P6": 1.84, "P6–C7": 1.84, "P6–C11": 1.83}, "bader_charge_e": -1.43, "bader_charges_e": {"Cu1": -1.44, "C2": -0.51, "P6": 1.3, "C7": -0.51, "C11": -0.54}, "work_function_eV": {"the_layer_alone": 4.33, "with_it": 3.67}, "wavenumbers_cm-1": "89i 38 53 75 91 116 130 143 156 172 185 199 234 250 288 625 691 712 772 807 814 924 928 931 1259 1261 1281 1388 1396 1398 1402 1405 1417 2926 2928 2930 3009 3012 3015 3016 3023 3026", "structure_Å": "Cu1 0.00 0.00 1.52; C2 1.21 -2.26 5.15; H3 1.17 -3.33 4.89; H4 0.85 -2.12 6.18; H5 2.25 -1.92 5.07; P6 0.16 -1.31 3.97; C7 0.21 0.37 4.73; H8 -0.53 1.02 4.25; H9 0.01 0.30 5.81; H10 1.21 0.81 4.58; C11 -1.52 -1.92 4.33; H12 -1.61 -2.97 3.98; H13 -2.26 -1.32 3.78; H14 -1.74 -1.88 5.41; Al(s) 1.79 -0.12 -0.15; Al(s) -1.29 -1.38 -0.11; Al(s) -0.14 1.93 -0.02; Al(l) -2.30 0.75 1.39; Al(l) 1.00 -2.25 1.57"}}, "doubts": ["Some of these results are doubtful; see the notes after them."], "notes_on_the_results": {"doubts": ["Cu* on the clean face moves distant atoms of the slab by up to 0.63 Å, so its energy may include a change of the face itself."]}, "run_times": ["a search for a fragment's layers with the learned potential PET-MAD (116 atoms): 3,541 s on 16 vCPUs (AMD EPYC).", "anneals by molecular dynamics, and relaxations with a learned potential, and not DFT (104 atoms): 121 s on one shared H100.", "relaxations with a learned potential, and not DFT (104 atoms): 1 s on one shared H100.", "rev-vdW-DF2 relaxation of a slab in our DFT code, 5 runs (104 atoms): 73 to 147 s each on 16 vCPUs (AMD EPYC, Intel Xeon).", "rev-vdW-DF2 single point on a slab in our DFT code, with a search for lower electronic states, 4 runs (104 to 118 atoms): 44 to 503 s each on 16 vCPUs (AMD EPYC).", "a search for a fragment's poses with the learned potential PET-MAD (118 atoms): 1,194 s on 16 vCPUs (Intel Xeon).", "a search for a step's saddles with the learned potential PET-MAD (118 atoms): 1,496 s on 16 vCPUs (AMD EPYC).", "rev-vdW-DF2 search for a saddle and its ends in our DFT code, with the learned potential PET-MAD choosing the steps (118 atoms): 3,226 s on 32 vCPUs (Intel Xeon).", "r²SCAN+rVV10 single point on a slab in our DFT code, with a search for lower electronic states, 2 runs (104 to 118 atoms): 168 to 231 s each on 16 vCPUs (AMD EPYC, Intel Xeon).", "optB88-vdW single point on a slab in our DFT code, with a search for lower electronic states, 2 runs (104 to 118 atoms): 81 to 253 s each on 16 vCPUs (Intel Xeon).", "RPBE single point on a slab in our DFT code, with a search for lower electronic states, 2 runs (104 to 118 atoms): 48 to 89 s each on 16 vCPUs (Intel Xeon).", "rev-vdW-DF2 force constants of an adsorbate by finite differences in our DFT code, 3 runs (118 atoms): 696 to 3,259 s each on 16 vCPUs (AMD EPYC, Intel Xeon)."]}